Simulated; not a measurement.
{"film": "amorphous In–Ga–Zn oxide (In:Ga:Zn = 4:1:1)", "defect": "one added H", "series": "Added H atoms in amorphous In–Ga–Zn oxide (In:Ga:Zn = 4:1:1), from site to site", "method": "Plane-wave PAW DFT in our DFT code, at the one k-point (¼, ¼, ¼) and at the film's own fixed lattice. r²SCAN found the structures, with the middle of a smooth cutoff at 330 eV in the searches and then at 540 eV. HSE06, DD-PBE0 and HISS are single points at those structures, at 510 eV. DD-PBE0 has 1/ε∞ = 0.257 of exact exchange, by the film's calculated ε∞, and HISS is a double range-separated hybrid. An even number of electrons was relaxed without spin, and then tested for a lower magnetic state in r²SCAN, but in the hybrids only at saddles with a narrow gap. \"HSE06, relaxed\" is no single point, but has each structure converged again in HSE06. At each charge DFT relaxed starting structures about the site, and for a full shell that stayed there a learned potential proposed more. The lowest form at the site was taken, which needn't be the lowest in the cell. Where hops were searched, it then settled, step by step, into any lower minimum that it reaches with its electrons kept, either over less than 0.2 eV or, if that minimum is no hop away, by a way no higher than its lowest hop. Values are for the settled form unless they say otherwise. H was searched throughout one sphere, of radius 3.5 Å about an O, so its forms lie at different places. At +1 it's a hydroxyl. At −1 it was searched as H⁻ on metal, and separately as a hydroxyl beside two electrons that metals trap within 4.2 Å of the H, and a level takes the lower of those in each method unless it says otherwise. That second search mostly began by drawing two metals together as the O between them made way. It had no learned potential, hops or settling, so how fast its form arises is unknown, and charge 0 wasn't started from it. A hop moves an O or H by over 1.5 Å to another site, or changes what an H is bonded to. It keeps any trapped electrons at every minimum and saddle on its way, and in r²SCAN has a barrier back of at least 0.15 eV. Its barrier is r²SCAN's highest saddle over the start, with no zero-point energy or correction for images. Where it has several, those within 0.1 eV of that one were tested too, and some lower ones, as where its prefactor is large. Its rate adds the waiting time over any of them that lengthens the wait by a quarter or more in some method. An untested one may still be the slowest. A rate is along that one way, and counts no time in any minimum but the start. A hop's end may fall further. A single hop may be undone, so these aren't the activation energies of diffusion. Climbing-image nudged elastic bands (NEBs) ran towards the likeliest neighbouring minima. A saddle was sought at each hump, and any that converged was relaxed down both sides, until saddles, or NEBs with no hump, joined the two ends, or a few rounds had run. The lowest hops found are given, with each sort of end in turn. Rates are from harmonic transition-state theory with quantum modes and no thermal expansion, times Skodje and Truhlar's tunnelling factor for a parabolic barrier. A prefactor is one saddle's rate divided by exp(−barrier/kT), so it includes the zero-point energy, which the barrier leaves out. Every method's rate has r²SCAN's prefactor, in which any other mode within 15 cm⁻¹ of zero counts as 15. The modes are the whole cell's, at the lower cutoff. Structures and charges are r²SCAN's. In, Ga and Zn count as bonded to O within 2.65, 2.35 and 2.5 Å, and to H within 2.45, 2.2 and 2.25. A bond to O is broken or made if it passes that by 0.15 Å on both sides. Coordinates are in Å from the O, the vacant site, the H or the middle of two H.", "film's_making": "The film is modelled by 7 cubic, periodic and stoichiometric cells of 174 atoms, with no surface and no hydrogen of their own. A learned potential cooled each from a melt, at 10 K/ps from 1,900 to 700 K, at no pressure. 1 more of this film's cells was dropped for beginning to crystallise. r²SCAN relaxed the cells to zero pressure, though a cube keeps a shear stress of about 1 GPa, and aged them: it put a vacancy (neutral, and +2) or a proton at each O, or a hydride beside each metal atom, relaxed, undid that and relaxed again, and kept any form that was over 0.04 eV lower with no O–O or metal–metal bond. A wider search can still find lower ones. A sputtered or ALD film isn't made so, and its structure may differ.", "known_errors": "At 34 sites r²SCAN's search was repeated with twice the effort and another seed. Of their 50 lowest barriers, 37 stayed within 0.05 eV. The rest moved by a median of 24%, and three several-fold, mostly as the defect began in another form. At the full cutoff and with opposite finite differences, 12 hops' r²SCAN prefactors moved by 0.08 of a decade (root mean square; 20%), but the harmonic approximation itself wasn't tested. Converged again in cells eight times as large, in r²SCAN at the lower cutoff, 61 barriers moved by 0.10 eV (root mean square; 12% of their mean), and most where the defect rearranges the film widely. Nine more had saddles whose filled level lay over r²SCAN's conduction edge or within 0.3 eV of it, and at least four of those ionised. Even with their electrons kept at the defect, the nine fell by 25% on average (17% in HSE06 at those structures), and two by over 75%. At the same structures, 31 r²SCAN barriers differed in VASP by 0.05 eV (root mean square; 6%). Against the RPA at the same structures, 36 barriers of defects with H were on average 12% lower in r²SCAN, and 7 to 8% in HSE06 and DD-PBE0, while HISS's scattered by 12%. For 24 of bare vacancies, the root mean square difference was 5% in HSE06 and DD-PBE0, 10% in r²SCAN and 14% in HISS. ", "lab_check": "We found no measurement of single hops in a film, or of H⁻'s, so only H⁺'s long-range diffusion was tested. For H⁺ in crystalline In₂O₃, HSE06's diffusivity at 450 °C was 6 times the measured one, within our bar of 30 times, but its activation energy was 44% (0.21 eV) too high, which misses our bar of 25%. In amorphous InGaZnO₄, HSE06's diffusivity (a geometric mean of eight cells) was off from four measured ones by a factor of 12 (from the logarithms' root mean square), within the bar of 30, being about 12 times too low at 100 °C and 19 times too high at 400. Its activation energy was 54% (0.44 eV) over the slope through those four, which misses the bar of 25%, and the other methods' were 46 to 68% over. The search was widened after the first comparison, in which HSE06 had a factor of 14 and 61%. The four are from one study, by way of a later paper's figure, of films rich in H whose ratio we took to be 1:1:1, and don't lie on one line: deuterium's slope up to 200 °C is 0.89 eV, and H's from 300 °C is 1.29. In crystalline ZnO, where we set no bar as measured slopes disagree, HSE06's diffusivity at 300 °C was about 85 times two measured ones, which traps may lower. Models of films' anneals and transistors' drift that were built on like calculations have missed their tests against measurements.", "cell": {"atoms": "In48 Ga12 Zn12 O102", "side_Å": 13.24, "film's_density_g/cm³": 6.37}, "site": "cell 7, site 169, an O that was chosen at random, apart from its cell's others", "charges": [{"charge": "+1", "start": {"hydrogen_is": "a hydroxyl", "hydrogen": [{"nearest_O_Å": 0.987, "next_O_Å": 1.89, "between_those_O_Å": 2.8, "nearest_O's_metals": "Zn at 2.12 Å (5 O), In at 2.18 Å (5 O), In at 2.34 Å (6 O)", "Bader_charge_e": 0.6}]}, "search": "12 relaxations at neighbouring places, 20 NEBs and 25 saddles, after pooling with another search in this cell", "hops": [{"hop": "the proton moves to another O", "saddles_on_the_way": 1, "H_moves_Å": [1.9], "film's_change": {"furthest_move": "In by 0.27 Å"}, "saddle": {"its_unstable_mode_moves_most": "H", "hydrogen": [{"nearest_O_Å": 1.229, "next_O_Å": 1.31, "between_those_O_Å": 2.53, "nearest_O's_metals": "Ga at 1.92 Å (4 O), Zn at 2.17 Å (5 O), In at 2.24 Å (5 O)", "Bader_charge_e": 0.61}], "atoms_within_3.5_Å_of_the_moving_H_xyz": "H 0.00 0.00 0.00; O 0.39 -1.17 -0.02; O -0.42 1.23 0.10; Zn 0.52 1.85 -1.60; In 0.36 -1.37 2.21; In -2.41 0.83 0.77; Zn 2.42 -0.96 -0.74; O 1.69 0.30 -2.12; O -1.67 -0.70 2.07; O 1.12 0.50 2.48; Ga -0.08 -2.69 -1.09; O -0.90 1.12 -3.00; In -0.04 2.88 1.70; O -3.35 -0.41 -0.68"}, "end": {"hydrogen_is": "a hydroxyl", "hydrogen": [{"nearest_O_Å": 0.974, "next_O_Å": 2.42, "between_those_O_Å": 3.32, "nearest_O's_metals": "Ga at 1.93 Å (4 O), Zn at 2.23 Å (5 O), In at 2.32 Å (5 O)", "Bader_charge_e": 0.6}]}, "end_over_the_start_eV": {"r²SCAN": 0.24, "HSE06": 0.23, "DD-PBE0": 0.22, "HISS": 0.17, "HSE06, relaxed": 0.21}, "barrier_eV": {"r²SCAN": 0.66, "HSE06": 0.73, "DD-PBE0": 0.74, "HISS": 0.82, "HSE06, relaxed": 0.7}, "barrier's_range_across_methods": {"eV": 0.15, "percent_of_their_mean": 21}, "notes": ["It has no rates, as the start or the saddle has another imaginary mode, or the saddle none."]}, {"hop": "the proton moves to another O", "saddles_on_the_way": 2, "H_moves_Å": [3.51], "film's_change": {"furthest_move": "O by 0.62 Å", "move_over_0.5_Å": "1 O"}, "saddle": {"its_unstable_mode_moves_most": "H", "hydrogen": [{"nearest_O_Å": 1.218, "next_O_Å": 1.29, "between_those_O_Å": 2.51, "nearest_O's_metals": "In at 2.16 Å (6 O), In at 2.18 Å (6 O), In at 2.28 Å (7 O)", "Bader_charge_e": 0.59}], "atoms_within_3.5_Å_of_the_moving_H_xyz": "H 0.00 0.00 0.00; O -0.93 0.08 -0.79; O 0.95 -0.20 0.86; In -0.39 -1.41 1.91; O 1.70 1.43 -1.20; O 1.14 -1.14 -2.01; Zn 2.52 -0.37 -0.56; In 0.41 2.60 0.04; In -0.85 -1.90 -1.65; In 0.18 0.82 -2.64; O -1.39 2.30 1.02; In -2.87 0.61 0.04; O -1.29 -2.65 0.37; O -2.36 -0.60 1.85; O -0.60 2.76 -1.85; O -0.22 0.22 3.43; In 1.79 0.98 2.78", "imaginary_wavenumber_cm⁻¹": 1126}, "end": {"hydrogen_is": "a hydroxyl", "hydrogen": [{"nearest_O_Å": 0.984, "next_O_Å": 2.04, "between_those_O_Å": 3.02, "nearest_O's_metals": "In at 2.19 Å (6 O), In at 2.20 Å (6 O), In at 2.31 Å (7 O)", "Bader_charge_e": 0.58}]}, "end_over_the_start_eV": {"r²SCAN": 0.58, "HSE06": 0.57, "DD-PBE0": 0.57, "HISS": 0.57, "HSE06, relaxed": 0.56}, "barrier_eV": {"r²SCAN": 0.83, "HSE06": 0.86, "DD-PBE0": 0.86, "HISS": 0.93, "HSE06, relaxed": 0.85}, "barrier's_range_across_methods": {"eV": 0.1, "percent_of_their_mean": 12}, "zero-point_change_eV": -0.12, "other_saddles_that_slow_it": [{"over_r²SCAN's_highest_eV": {"r²SCAN": -0.08, "HSE06": -0.15, "DD-PBE0": -0.16, "HISS": -0.32}, "imaginary_wavenumber_cm⁻¹": 371, "zero-point_change_eV": -0.01, "prefactor_THz": {"100 °C": 36.0, "250 °C": 39.0, "400 °C": 42.0}}], "rates": {"100 °C": {"prefactor_THz": 1000.0, "log10_of_the_rate_per_second": {"r²SCAN": 3.3, "HSE06": 3.3, "DD-PBE0": 3.3, "HISS": 2.4, "HSE06, relaxed": 3.4}, "range_in_decades": 0.9, "H's_rate_over_D's": 2.6}, "250 °C": {"prefactor_THz": 270.0, "log10_of_the_rate_per_second": {"r²SCAN": 6.1, "HSE06": 6.1, "DD-PBE0": 6.0, "HISS": 5.5, "HSE06, relaxed": 6.1}, "range_in_decades": 0.7, "H's_rate_over_D's": 2.2}, "400 °C": {"prefactor_THz": 140.0, "log10_of_the_rate_per_second": {"r²SCAN": 7.7, "HSE06": 7.6, "DD-PBE0": 7.6, "HISS": 7.2, "HSE06, relaxed": 7.7}, "range_in_decades": 0.5, "H's_rate_over_D's": 2.0}}, "notes": ["Its rates, and H's over D's (in r²SCAN), count the other saddle given too, while the barrier and the prefactor beside them are those of r²SCAN's highest alone. A height over it is from single points at both saddles, as the search left them, with spin tested only at a narrow gap. Relaxed HSE06 takes HSE06's."]}, {"hop": "the proton moves to another O", "saddles_on_the_way": 2, "H_moves_Å": [2.93], "film's_change": {"furthest_move": "Zn by 0.94 Å", "move_over_0.5_Å": "1 Zn and 1 O", "bonds_broken": "2 Zn–O", "bonds_made": "1 Zn–O"}, "saddle": {"its_unstable_mode_moves_most": "H", "hydrogen": [{"nearest_O_Å": 1.227, "next_O_Å": 1.26, "between_those_O_Å": 2.49, "nearest_O's_metals": "Zn at 2.06 Å (4 O), In at 2.09 Å (5 O), In at 2.50 Å (6 O)", "Bader_charge_e": 0.61}], "atoms_within_3.5_Å_of_the_moving_H_xyz": "H 0.00 0.00 0.00; O 0.17 0.31 1.18; O -0.11 -0.36 -1.20; Zn 2.09 0.47 0.43; O 0.58 2.27 -0.76; In -1.47 -0.57 2.14; In -2.13 -1.07 -1.33; O -2.49 0.91 -0.84; In -0.98 1.65 -2.15; In 1.23 -1.78 -1.96; O 2.67 -1.09 -0.58; O -2.48 -1.83 0.72", "imaginary_wavenumber_cm⁻¹": 1066}, "end": {"hydrogen_is": "a hydroxyl", "hydrogen": [{"nearest_O_Å": 0.979, "next_O_Å": 2.06, "between_those_O_Å": 3.02, "nearest_O's_metals": "In at 2.10 Å (5 O), In at 2.19 Å (6 O), In at 2.45 Å (7 O)", "Bader_charge_e": 0.6}]}, "end_over_the_start_eV": {"r²SCAN": 0.44, "HSE06": 0.41, "DD-PBE0": 0.41, "HISS": 0.35, "HSE06, relaxed": 0.4}, "barrier_eV": {"r²SCAN": 0.84, "HSE06": 0.84, "DD-PBE0": 0.84, "HISS": 0.85, "HSE06, relaxed": 0.83}, "barrier's_range_across_methods": {"eV": 0.02, "percent_of_their_mean": 3}, "zero-point_change_eV": -0.12, "other_saddles_that_slow_it": [{"over_r²SCAN's_highest_eV": {"r²SCAN": -0.09, "HSE06": -0.13, "DD-PBE0": -0.14, "HISS": -0.24}, "imaginary_wavenumber_cm⁻¹": 371, "zero-point_change_eV": -0.01, "prefactor_THz": {"100 °C": 36.0, "250 °C": 39.0, "400 °C": 42.0}}], "rates": {"100 °C": {"prefactor_THz": 1300.0, "log10_of_the_rate_per_second": {"r²SCAN": 3.3, "HSE06": 3.5, "DD-PBE0": 3.6, "HISS": 3.6, "HSE06, relaxed": 3.7}, "range_in_decades": 0.4, "H's_rate_over_D's": 2.9}, "250 °C": {"prefactor_THz": 350.0, "log10_of_the_rate_per_second": {"r²SCAN": 6.1, "HSE06": 6.3, "DD-PBE0": 6.3, "HISS": 6.3, "HSE06, relaxed": 6.4}, "range_in_decades": 0.3, "H's_rate_over_D's": 2.3}, "400 °C": {"prefactor_THz": 180.0, "log10_of_the_rate_per_second": {"r²SCAN": 7.7, "HSE06": 7.8, "DD-PBE0": 7.8, "HISS": 7.9, "HSE06, relaxed": 7.9}, "range_in_decades": 0.2, "H's_rate_over_D's": 2.0}}, "notes": ["Its rates, and H's over D's (in r²SCAN), count the other saddle given too, while the barrier and the prefactor beside them are those of r²SCAN's highest alone. A height over it is from single points at both saddles, as the search left them, with spin tested only at a narrow gap. Relaxed HSE06 takes HSE06's."]}, {"hop": "the proton moves to another O", "saddles_on_the_way": 1, "H_moves_Å": [2.21], "film's_change": {"furthest_move": "O by 0.36 Å"}, "saddle": {"its_unstable_mode_moves_most": "H", "hydrogen": [{"nearest_O_Å": 1.234, "next_O_Å": 1.26, "between_those_O_Å": 2.45, "nearest_O's_metals": "Zn at 2.06 Å (5 O), In at 2.17 Å (5 O), In at 2.30 Å (6 O)", "Bader_charge_e": 0.59}], "atoms_within_3.5_Å_of_the_moving_H_xyz": "H 0.00 0.00 0.00; O -1.15 -0.30 -0.33; O 0.97 0.65 0.48; In -1.12 1.20 1.42; Zn -0.27 -0.36 -2.19; In 2.08 -0.88 1.43; O 0.34 -1.86 1.97; O -1.02 2.75 0.02; O 1.41 0.98 -2.42; In 1.98 2.13 -0.66; In -3.03 -1.25 0.19; O -1.15 1.46 -2.73; O -0.39 0.61 3.25; O 2.80 -1.84 -0.25; O 0.92 -1.92 -2.67", "imaginary_wavenumber_cm⁻¹": 1205}, "end": {"hydrogen_is": "a hydroxyl", "hydrogen": [{"nearest_O_Å": 0.974, "next_O_Å": 2.33, "between_those_O_Å": 2.9, "nearest_O's_metals": "In at 2.16 Å (5 O), In at 2.19 Å (5 O), In at 2.49 Å (6 O)", "Bader_charge_e": 0.57}]}, "end_over_the_start_eV": {"r²SCAN": 0.52, "HSE06": 0.55, "DD-PBE0": 0.55, "HISS": 0.57, "HSE06, relaxed": 0.53}, "barrier_eV": {"r²SCAN": 1.07, "HSE06": 1.08, "DD-PBE0": 1.09, "HISS": 1.12, "HSE06, relaxed": 1.07}, "barrier's_range_across_methods": {"eV": 0.04, "percent_of_their_mean": 4}, "zero-point_change_eV": -0.12, "rates": {"100 °C": {"prefactor_THz": 670.0, "log10_of_the_rate_per_second": {"r²SCAN": 0.3, "HSE06": 0.2, "DD-PBE0": 0.1, "HISS": -0.2, "HSE06, relaxed": 0.3}, "range_in_decades": 0.6, "H's_rate_over_D's": 7.1}, "250 °C": {"prefactor_THz": 140.0, "log10_of_the_rate_per_second": {"r²SCAN": 3.8, "HSE06": 3.7, "DD-PBE0": 3.7, "HISS": 3.4, "HSE06, relaxed": 3.8}, "range_in_decades": 0.4, "H's_rate_over_D's": 3.5}, "400 °C": {"prefactor_THz": 66.0, "log10_of_the_rate_per_second": {"r²SCAN": 5.8, "HSE06": 5.7, "DD-PBE0": 5.7, "HISS": 5.5, "HSE06, relaxed": 5.8}, "range_in_decades": 0.3, "H's_rate_over_D's": 2.6}}}]}, {"charge": "−1", "start": {"hydrogen_is": "H on metal", "hydrogen": [{"nearest_O_Å": 2.385, "its_metals": "In at 1.77 Å (4 O), Zn at 1.96 Å (4 O)", "Bader_charge_e": -0.4}]}, "search": "22 relaxations at neighbouring places, 12 NEBs and 16 saddles", "ionising": "It can give electrons to the conduction band, as it becomes a hydroxyl. In r²SCAN the lowest such way found has its top 0.48 eV over the start. That is only an upper bound, and has no rate, since the band lies well over its true edge at this k-point.", "hops": [{"hop": "H moves among the metals", "saddles_on_the_way": 1, "H_moves_Å": [1.88], "film's_change": {"furthest_move": "O by 1.51 Å", "move_over_0.5_Å": "9 O and 3 In", "bonds_broken": "7 In–O and 1 Zn–O", "bonds_made": "7 In–O"}, "saddle": {"its_unstable_mode_moves_most": "O", "hydrogen": [{"nearest_O_Å": 2.443, "its_metals": "In at 1.76 Å (4 O), Zn at 2.12 Å (4 O)", "Bader_charge_e": -0.39}], "moving_O's_metals": "In at 2.07 Å (5 O), In at 2.12 Å (4 O), In at 2.12 Å (6 O)", "atoms_within_3.5_Å_of_the_moving_O_xyz": "O 0.00 0.00 0.00; In -1.59 -0.78 -1.07; In 1.65 1.15 -0.67; In -0.82 -0.30 1.93; H 1.53 1.83 0.95; O -2.52 0.36 0.80; O -1.12 -2.42 1.14; In -1.72 2.33 0.75; O 0.65 1.29 -2.63; O -0.33 -1.46 -2.63; O 1.00 -1.20 2.61; In 1.02 -2.74 0.93; O 2.76 -1.75 0.44; O -0.70 1.77 2.83; O -2.49 0.58 -2.36; O 2.95 0.03 -1.86", "imaginary_wavenumber_cm⁻¹": 99}, "end": {"hydrogen_is": "H on metal", "hydrogen": [{"nearest_O_Å": 2.524, "its_metals": "In at 1.84 Å (5 O), In at 1.91 Å (5 O)", "Bader_charge_e": -0.46}]}, "end_over_the_start_eV": {"r²SCAN": -0.47, "HSE06": -0.56, "DD-PBE0": -0.57, "HISS": -0.69, "HSE06, relaxed": -0.54}, "barrier_eV": {"r²SCAN": 0.43, "HSE06": 0.39, "DD-PBE0": 0.39, "HISS": 0.38, "HSE06, relaxed": 0.39}, "barrier's_range_across_methods": {"eV": 0.05, "percent_of_their_mean": 12}, "zero-point_change_eV": -0.01, "rates": {"100 °C": {"prefactor_THz": 11.0, "log10_of_the_rate_per_second": {"r²SCAN": 7.2, "HSE06": 7.8, "DD-PBE0": 7.8, "HISS": 7.9, "HSE06, relaxed": 7.8}, "range_in_decades": 0.7, "H's_rate_over_D's": 1.0}, "250 °C": {"prefactor_THz": 11.0, "log10_of_the_rate_per_second": {"r²SCAN": 8.9, "HSE06": 9.3, "DD-PBE0": 9.3, "HISS": 9.4, "HSE06, relaxed": 9.3}, "range_in_decades": 0.5, "H's_rate_over_D's": 1.0}, "400 °C": {"prefactor_THz": 11.0, "log10_of_the_rate_per_second": {"r²SCAN": 9.8, "HSE06": 10.2, "DD-PBE0": 10.2, "HISS": 10.2, "HSE06, relaxed": 10.1}, "range_in_decades": 0.4, "H's_rate_over_D's": 1.0}}}, {"hop": "H moves among the metals", "saddles_on_the_way": 1, "H_moves_Å": [3.04], "film's_change": {"furthest_move": "O by 1.28 Å", "move_over_0.5_Å": "4 O", "bonds_broken": "5 In–O and 1 Zn–O", "bonds_made": "4 In–O"}, "saddle": {"its_unstable_mode_moves_most": "H", "hydrogen": [{"nearest_O_Å": 2.285, "its_metals": "In at 1.85 Å (5 O), In at 2.19 Å (5 O), In at 2.37 Å (5 O)", "Bader_charge_e": -0.44}], "atoms_within_3.5_Å_of_the_moving_H_xyz": "H 0.00 0.00 0.00; In 0.24 1.60 -0.90; In -0.37 -2.07 0.61; O 1.67 -1.53 0.34; O -1.70 1.60 -0.05; In 1.56 0.07 1.78; O -0.43 -0.58 2.37; O 1.55 0.53 -2.19; O 2.21 1.67 0.55; In -2.22 0.48 1.73; O -1.52 -0.81 -2.32; O -2.45 -1.44 0.71; Zn 2.43 -1.31 -1.48; In -3.10 -0.25 -1.08", "imaginary_wavenumber_cm⁻¹": 149}, "end": {"hydrogen_is": "H on metal", "hydrogen": [{"nearest_O_Å": 2.536, "its_metals": "In at 2.01 Å (5 O), In at 2.07 Å (5 O)", "Bader_charge_e": -0.51}]}, "end_over_the_start_eV": {"r²SCAN": 0.11, "HSE06": 0.05, "DD-PBE0": 0.05, "HISS": 0.05, "HSE06, relaxed": 0.06}, "barrier_eV": {"r²SCAN": 0.57, "HSE06": 0.57, "DD-PBE0": 0.57, "HISS": 0.61, "HSE06, relaxed": 0.58}, "barrier's_range_across_methods": {"eV": 0.05, "percent_of_their_mean": 8}, "zero-point_change_eV": -0.03, "rates": {"100 °C": {"prefactor_THz": 24.0, "log10_of_the_rate_per_second": {"r²SCAN": 5.7, "HSE06": 5.7, "DD-PBE0": 5.6, "HISS": 5.1, "HSE06, relaxed": 5.6}, "range_in_decades": 0.7, "H's_rate_over_D's": 1.2}, "250 °C": {"prefactor_THz": 21.0, "log10_of_the_rate_per_second": {"r²SCAN": 7.9, "HSE06": 7.8, "DD-PBE0": 7.8, "HISS": 7.4, "HSE06, relaxed": 7.8}, "range_in_decades": 0.5, "H's_rate_over_D's": 1.1}, "400 °C": {"prefactor_THz": 20.0, "log10_of_the_rate_per_second": {"r²SCAN": 9.1, "HSE06": 9.0, "DD-PBE0": 9.0, "HISS": 8.7, "HSE06, relaxed": 9.0}, "range_in_decades": 0.4, "H's_rate_over_D's": 1.1}}}]}], "note_on_the_runs": "A run of rough relaxations has up to four, with the time of all and the steps of the longest.", "run_times": ["rough r²SCAN relaxations of a search, in our DFT code, 9 runs (175 atoms): 186 to 570 s each on 8 vCPUs (AMD EPYC).", "rough r²SCAN bands, with their saddles and descents, in our DFT code, 32 runs (175 atoms): 220 to 2,030 s each on 8 vCPUs (AMD EPYC).", "a rough r²SCAN saddle and its descents, in our DFT code (175 atoms): 454 s on 4 vCPUs (AMD EPYC).", "r²SCAN saddle search and single point, in our DFT code, 7 runs (175 atoms): 312 to 385 s each on 8 vCPUs (AMD EPYC, Intel Xeon).", "single points in HSE06, DD-PBE0, HISS, with the search for lower states, in our DFT code, 2 runs (175 atoms): 40 to 43 s each on one H100.", "HSE06 saddle search and single point, in our DFT code (175 atoms): 39 s on one H100.", "r²SCAN relaxation and single point, in our DFT code, 6 runs (175 atoms): 225 to 309 s each on 8 vCPUs (AMD EPYC, AMD EPYC 9755).", "HSE06 relaxation and single point, in our DFT code (175 atoms): 24 s on one H100.", "the whole cell's rough r²SCAN force constants, by finite differences, in our DFT code, 7 runs (175 atoms): 205 to 245 s each on one H200.", "the whole cell's rough r²SCAN force constants, by finite differences, in our DFT code, 2 runs (175 atoms): 208 to 226 s each on one H100.", "single points in HSE06, DD-PBE0, HISS, with the search for lower states, in our DFT code, 10 runs (175 atoms): 41 to 58 s each on one H200.", "HSE06 saddle search and single point, in our DFT code, 5 runs (175 atoms): 30 to 45 s each on one H200.", "HSE06 relaxation and single point, in our DFT code, 5 runs (175 atoms): 23 to 28 s each on one H200.", "single points in r²SCAN, HSE06, DD-PBE0, HISS, with the search for lower states, in our DFT code, 3 runs (175 atoms): 44 to 59 s each on one H100."]}